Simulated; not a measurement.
{"fragment": "Ni(CH3C(O)CHC(CH2)O)(acac)", "formula": "NiC10H13O4", "abbreviations": {"acac": "acetylacetonate, C5H7O2"}, "face": "NiAl(100)", "about": "Part of a network of reactions for the thermal atomic layer deposition of NiAl on itself. The slab was cut from the crystal at rev-vdW-DF2's lattice (a = 2.881 Å), and is 8.6 Å thick, with its lowest 57% of atoms held and Al outermost. In rev-vdW-DF2 its surface energy is 26% above that of the lowest face that was tried, (110), at chemical potentials midway between those of the film's equilibria with its two neighbouring solids. In rev-vdW-DF2's tests of this slab with Cl, CO and an adatom, a finer k-mesh than the energies' moved an energy of adsorption by up to 0.02 eV (1.4%), a wider cell (where the site was the same) by 0.007 eV (0.4%), and more held layers by 0.03 eV (1.9%), where the percentages are of those energies' mean size.", "method": "Plane-wave PAW DFT. rev-vdW-DF2 made the structures and vibrations, from starts that learned potentials proposed, and r²SCAN+rVV10, optB88-vdW and RPBE are single points on those structures. optB88-vdW is close kin to rev-vdW-DF2, so their agreement shows little, and RPBE has no dispersion, so it binds large fragments too weakly. A star marks what is adsorbed. Each fragment is alone in its cell on a clean face, where a film that grows is crowded and rough. Energies are electronic, with no zero-point energy unless they say so. The slab is Al72Ni54, with its lowest 72 atoms held, in a cell of 1.49 nm² by 27.5 Å, with a dipole correction. Its k-mesh is 2×2 shifted for structures and 3×3 shifted for energies, which are extrapolated from a Gaussian smearing of 0.2 eV. Each energy had a search for lower electronic states. rev-vdW-DF2's also tested for a magnet, and the other methods have spin only where it found one. Free molecules and solids were relaxed in rev-vdW-DF2 too, in cells and meshes of their own, and each method has one cutoff for them and the slab. Atoms count as bonded within 1.22 times the sum of their covalent radii plus 0.1 Å, and hollows of different stacking aren't told apart. Wavenumbers are with the slab held still, so by the reduced mass the stretch of a bond to one of its atoms is too low, by up to about half where that atom is much the lighter.", "search": "The learned potential PET-MAD relaxed 112 starts, which were made by docking it at random sites. It then tried 96 changes to the lowest. Another learned potential relaxed 144 more starts. DFT relaxed 6 of the proposed structures. Its state came from none of those searches' starts, but from a second search or a saddle's descent.", "known_errors": ["Against 9 binding energies of H, O and small molecules on Ru, Rh and Ir, derived from measurements, the mean absolute error was 0.33 eV (29% of the mean size) in rev-vdW-DF2, 0.49 (43%) in r²SCAN+rVV10, 0.33 (29%) in optB88-vdW and 0.29 (25%) in RPBE. In rev-vdW-DF2, all of them were too strong. RPBE's error is mostly that of NH₃ and two alkanes, which it binds too weakly or not at all. In rev-vdW-DF2, 7 differences between them of over 0.2 eV (0.61 on average) were 25% off, and 100% had the right sign. So rev-vdW-DF2 missed our pass mark (0.2 eV and 25%, with differences under 50% off and 85% right in sign). Trends between faces are barely tested. No measured case had a halogen, a precursor or a large ligand, or was on Mo or a compound.", "In all 26 whole reactions that were checked against tabulated enthalpies (of metal halides, carbonyls and RuO₄), all four methods put the way from the gaseous precursor to the film too far uphill, by a mean 1.6 to 1.9 eV a molecule (47% to 57% of the mean size). Their spread doesn't show this error, and how it's shared among the steps is unknown.", "A random 75 early fragments were searched again, about three times as hard and from another seed. In rev-vdW-DF2 that found a state over 0.1 eV lower (3% of a mean formation energy) in 6 of them, by at most 0.8 eV. The larger ones among them had had about 50 to 65 starts on PET-MAD, where later ones have 112."], "first_starts_that_became_something_else_on_PET-MAD": {"Ni(acac)* + CH3C(O)CHC(CH2)O*": 17, "Ni(CH3C(O)CHC(CH2)O)* + acac*": 14, "NiO(CH3C(O)CHCCH2)(acac)*": 1, "Ni(CH3C(CH)O)(CH2CO)(acac)*": 1, "others": 1}, "formation_energy_eV": {"reaction": "Ni(solid) + 10 CH4(g) + 4 H2O(g) → Ni(CH3C(O)CHC(CH2)O)(acac)* + 17.5 H2(g)", "rev-vdW-DF2": 4.48, "r²SCAN+rVV10": 5.42, "optB88-vdW": 3.89, "RPBE": 9.02, "range": "5.13 eV, 90% of their mean size (1.53 eV without RPBE)", "signs": "agree"}, "in_rev-vdW-DF2": {"bonded": "Ni to 2 Al; C to 1 Al (×3); O to 2 Al; O to 1 Al (×3)", "bonds_to_the_slab_Å": {"Ni1–Al(s)": [2.26, 2.33], "C2–Al(s)": [2.13], "O6–Al(s)": [1.99, 2.11], "C7–Al(s)": [2.16], "O14–Al(s)": [1.78], "C19–Al(s)": [2.13], "O20–Al(s)": [1.84], "O28–Al(s)": [1.82]}, "own_bonds_Å": {"C2–C5": 1.44, "C5–O6": 1.35, "C5–C7": 1.43, "Ni1–C9": 1.97, "C7–C9": 1.54, "C9–C10": 1.54, "C9–O14": 1.43, "C15–C19": 1.53, "Ni1–O20": 1.98, "C19–O20": 1.48, "C19–C21": 1.52, "C21–C23": 1.38, "C23–C24": 1.5, "C23–O28": 1.32}, "bader_charge_e": -5.45, "bader_charges_e": {"Ni1": -0.41, "C2": -0.51, "C5": 0.53, "O6": -1.39, "C7": -0.46, "C9": 0.34, "C10": -0.0, "O14": -1.34, "C15": 0.01, "C19": -0.13, "O20": -1.25, "C21": -0.24, "C23": 0.6, "C24": 0.01, "O28": -1.35}, "work_function_eV": {"clean": 4.24, "with_it": 3.7}, "largest_move_of_a_slab_atom_Å": 0.18, "poses_and_their_eV_above_it_on_the_structures_mesh": [["Ni to 2 Al; C to 1 Al (×3); O to 2 Al; O to 1 Al (×3)", 0.0], ["Ni to 4 Al and 1 Ni; C to 1 Al (×4); O to 1 Al (×4)", 0.43], ["Ni to 4 Al and 1 Ni; C to 1 Al (×3); O to 1 Al (×4)", 0.44], ["Ni to 4 Al and 1 Ni; C to 1 Al (×4); O to 1 Al (×2); O to 2 Al", 0.7], ["Ni to 2 Al; C to 1 Al (×5); O to 1 Al (×2); O to 2 Al", 0.86]], "structure_Å": "Ni1 0.00 0.00 1.66; C2 4.96 0.83 2.10; H3 5.16 1.86 2.42; H4 5.50 0.09 2.69; C5 3.55 0.55 1.94; O6 2.79 1.56 1.44; C7 3.01 -0.77 1.96; H8 3.66 -1.47 2.51; C9 1.53 -1.14 2.14; C10 1.18 -1.10 3.64; H11 0.14 -1.40 3.83; H12 1.34 -0.09 4.07; H13 1.83 -1.81 4.19; O14 1.34 -2.49 1.70; C15 -0.77 2.57 3.12; H16 -1.20 2.07 4.01; H17 -0.68 3.65 3.33; H18 0.25 2.19 2.96; C19 -1.65 2.35 1.89; O20 -1.77 0.89 1.67; C21 -3.06 2.79 2.21; H22 -3.62 2.05 2.80; C23 -3.44 4.11 2.38; C24 -4.57 4.54 3.27; H25 -5.25 5.22 2.73; H26 -4.15 5.10 4.12; H27 -5.13 3.68 3.66; O28 -2.79 5.10 1.78; Al(s) 1.44 0.79 0.01; Al(s) -0.47 -1.24 -0.17; Al(s) 5.61 0.77 0.07; Al(s) 3.44 2.76 -0.01; Al(s) 3.53 -1.22 -0.09; Al(s) 1.52 -3.18 0.08; Al(s) -0.65 2.88 0.08; Al(s) -2.52 0.73 -0.01; Al(s) -2.56 4.97 -0.02"}, "doubts": ["Some of these results are doubtful; see the notes after them."], "notes_on_the_results": {"doubts": ["In DFT 1 of its 6 starts didn't stay whole, and the lowest of those became Ni(CH3C(O)CHC(CH2)O)* + acac*, so this minimum may be a high and short-lived one, whose energy is no guide to how strongly the face binds it."]}, "run_times": ["a search for a fragment's poses with the learned potential PET-MAD (154 atoms): 1,570 s on 16 vCPUs (Intel Xeon).", "relaxations with a learned potential, and not DFT (154 atoms): 39 s on one shared H100.", "rev-vdW-DF2 relaxation of a slab, 7 runs (126 to 154 atoms): 69 to 948 s each on 16 vCPUs (AMD EPYC, Intel Xeon).", "rev-vdW-DF2 single point on a slab, with a search for lower electronic states, 3 runs (126 to 154 atoms): 41 to 768 s each on 16 vCPUs (AMD EPYC).", "r²SCAN+rVV10 single point on a slab, with a search for lower electronic states, 2 runs (126 to 154 atoms): 311 to 607 s each on 16 vCPUs (Intel Xeon).", "optB88-vdW single point on a slab, with a search for lower electronic states, 2 runs (126 to 154 atoms): 99 to 259 s each on 16 vCPUs (AMD EPYC, Intel Xeon).", "RPBE single point on a slab, with a search for lower electronic states, 2 runs (126 to 154 atoms): 118 to 196 s each on 16 vCPUs (Intel Xeon).", "rev-vdW-DF2 force constants of an adsorbate by finite differences in the DFT code, 5 runs (154 atoms): 875 to 2,145 s each on 16 vCPUs (AMD EPYC, Intel Xeon)."]}